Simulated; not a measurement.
{"formula": "ZrNbZn17", "space_group": "R3m", "property": "Bader charges", "method": {"name": "r²SCAN, with Bader's analysis of the density", "program": "our DFT code", "known_error": "In our tests on over 100 crystals, our DFT code's and VASP's mean charges of an element differed by 0.01 e in the median, and by about 0.3 e at most, in perchlorates, where our DFT code's match a calculation with all the electrons."}, "notes": ["Sites are numbered by element in the order of the structure's list, and are given only where an element's atoms differ by 0.05 e or more.", "A Bader charge is not an oxidation state: in a salt it's usually smaller, and in an alloy it also counts how the atoms share the space.", "Our own script averages the atoms' charges, and gives any maximum of the density on a bond between two like atoms of a non-metal or metalloid to those atoms.", "Electrons between the atoms, as in an electride, count as an atom's unless the density has a maximum there."], "caution": "The crystal's structure or ground state is in some doubt; see the notes after the results.", "structure": {"cell": {"a": 8.66, "c": 12.711}, "sites": [["Zr", "3a", 0, 0, -0.0012], ["Nb", "3a", 0, 0, 0.3336], ["Zn", "3a", 0, 0, 0.5598], ["Zn", "3a", 0, 0, 0.7618], ["Zn", "9b", 0.1655, 0.8345, 0.1469], ["Zn", "9b", 0.1714, 0.8286, 0.5003], ["Zn", "9b", 0.1785, 0.8215, 0.8462], ["Zn", "18c", 0.0297, 0.3598, 0.3312]], "relaxed_in": "r²SCAN", "starting_structure": "a calculated one from the Alexandria database"}, "values": {"mean_charges_e": {"Zr": 1.44, "Nb": 0.92, "Zn": -0.14}, "charges_of_unlike_sites_e": {"Zn1": -0.1, "Zn2": -0.12, "Zn3": -0.16, "Zn4": -0.13, "Zn5": -0.15, "Zn6": -0.13}, "mean_basin_volumes_Å3": {"Zr": 16.5, "Nb": 18.2, "Zn": 14.2}}, "ground_state": {"method": "r²SCAN", "program": "our DFT code", "energy_above_hull_meV_per_atom": 52, "magnetic_order": "antiferromagnetic", "kind_of_order_is_decided_in_this_method": false}, "notes_on_the_results": {"notes": ["The remaining notes are on the crystal's structure and ground state.", "The magnetic order is undecided, since the lowest states are too close to rank with confidence. Only some starts reach its moments, and DFT often gives such a metal moments that the real one lacks, so this one's may not be real."]}, "run_times": {"this_property": ["Our DFT code, r²SCAN single point with Bader charges (38 atoms, 200 k-points, spin-polarised): 2.3 min on 16 vCPUs (AMD EPYC)."]}}